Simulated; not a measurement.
{"formula": "La4SbP3", "space_group": "Pmmm", "property": "band gap", "method": {"name": "HSE06, without phonons or spin–orbit coupling, but for the values that name the coupling", "program": "dft", "known_error": "In our tests HSE06 closed several narrow gaps, of up to 0.3 eV, and an optical one of 0.75 eV. A zero can also be false where the real crystal has a lower symmetry."}, "caution": "The crystal's structure or ground state is in some doubt; see the notes after the results.", "values": {"band_gap_eV": 0.0, "band_gap_with_spin_orbit_eV": 0.0}, "structure": {"cell": {"a": 4.346, "b": 6.196, "c": 8.754}, "sites": [["La", "1a", 0, 0, 0], ["La", "1c", 0, 0, 0.5], ["La", "2t", 0.5, 0.5, 0.2664], ["Sb", "1e", 0, 0.5, 0], ["P", "1g", 0, 0.5, 0.5], ["P", "2s", 0.5, 0, 0.2536]], "relaxed_in": "r²SCAN+rVV10", "starting_structure": "a calculated one from the Alexandria database"}, "ground_state": {"method": "r²SCAN+rVV10", "program": "dft", "energy_above_hull_meV_per_atom": 46, "band_gap_eV": 0.0, "band_gap_with_spin_orbit_eV": 0.0, "magnetic_order": "none"}, "notes_on_the_results": {"notes": ["The valence and conduction bands overlap, by at least 0.07 eV.", "When HSE06 is made self-consistent with spin–orbit coupling, any gap is still under 0.05 eV.", "The remaining notes are on the crystal's structure and ground state.", "The ground state's bands, in r²SCAN+rVV10, touch or overlap only slightly, and that functional can close a real gap."]}, "run_times": {"this_property": ["HSE06 single point with band energies (8 atoms, 90 k-points, bands at 5 k-points): 22 s on 16 vCPUs (AMD EPYC).", "HSE06+SOC single point with band energies (8 atoms, 90 k-points, bands at 1 k-point): 2.1 min on 16 vCPUs (AMD EPYC).", "Together these used 40 vCPU-minutes."]}}